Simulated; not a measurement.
{"formula": "SrPdPtBi2", "space_group": "P2_1/m", "property": "optical response and colour of a metal", "method": {"name": "r²SCAN+rVV10", "program": "dft", "known_error": "In our tests on 21 metals, its reflectance near 633 nm missed the measured one by 4 percentage points in the median, but by 19 to 28 in copper, TiN and AuAl₂, and in an earlier test by 38 in VN."}, "notes": ["The spectrum is that of independent particles, without local fields or spin–orbit coupling. The free electrons' damping isn't calculated, but taken as 0.1 eV. The transitions between bands are smeared by 0.1 eV, and their lifetimes, which would smooth peaks and dips, are left out.", "A reflectance is a flat surface's at normal incidence, and the colour is that of its mirror reflection in daylight. They and ε are means over polarisations. The film is free-standing and has that mean ε, and the sunlight is AM1.5G. The sphere is far smaller than the wavelength, and a value for a range is a mean over photon energy.", "The lowest plasmon is taken as the first energy at which ε₁ rises through zero with an ε₂ under 2, or under 5 if that zero is sharp. The strongest peak of energy loss can lie far higher. Over 8 eV ε₁ often grazes zero, so the plasmon can be many eV wide, and another zero could have counted. Its energy hasn't been tested against measurement."], "caution": "The crystal's structure or ground state is in some doubt; see the notes after the results.", "values": {"unscreened_plasma_energy_of_free_electrons_eV": 3.76, "least_unscreened_plasma_energy_over_polarisations_eV": 2.36, "polarisation_of_plasmon_and_onset": "in the direction in which the crystal conducts best", "lowest_plasmon_eV": 11.27, "interband_onset_eV": null, "reflectance_percent": {"450 nm": 38, "550 nm": 46, "633 nm": 52, "650 nm": 53}, "permittivity_at_633_nm": {"ε1": -2.9, "ε2": 11}, "interband_ε2": {"0.5 eV": 83, "0.75 eV": 51, "1 eV": 30, "1.25 eV": 20, "1.5 eV": 15, "2 eV": 11, "3 eV": 9.8, "5 eV": 7.0}, "plasmonic_quality_−ε1/ε2_at_633_nm": 0.25, "colour_CIELAB": {"L*": 74, "a*": 2, "b*": 9, "C*": 9}, "sunlight_absorbed_by_an_opaque_piece_percent": 42, "daylight_through_a_10_nm_film_percent": 39, "width_of_hyperbolic_range_eV": 0.0, "absorption_of_a_small_sphere_in_water_um2_per_um3": {"400 to 700 nm": 23, "700 to 1350 nm": 6.7}, "mean_interband_ε2_from_800_to_2500_nm": 36}, "structure": {"cell": {"a": 5.03, "b": 4.746, "c": 10.549, "beta": 93.39}, "sites": [["Sr", "2e", 0.2345, 0.25, 0.2398], ["Pd", "2e", 0.2623, 0.25, 0.6284], ["Pt", "2e", 0.8287, 0.25, 0.9982], ["Bi", "2e", 0.3138, 0.25, 0.885], ["Bi", "2e", 0.751, 0.25, 0.5059]], "relaxed_in": "r²SCAN+rVV10", "starting_structure": "a calculated one, made by putting other elements into a structure from the Materials Project or the Crystallography Open Database and relaxing it with the learned potential PET-OMat"}, "ground_state": {"method": "r²SCAN+rVV10", "program": "dft", "energy_above_hull_meV_per_atom": 22, "magnetic_order": "none"}, "notes_on_the_results": {"notes": ["The free electrons' plasma energy is 3.76 eV (4.4 along b, 4.2 along a and 2.4 along c). The plasmon is given for light polarised in the direction in which the crystal conducts best. That polarisation's ε₁ first rises through zero at 2.36 eV, but with an ε₂ of 7.9 that is too damped to count as a plasmon. The lowest zero that is sharp, or has little loss, is the plasmon at 11.27 eV.", "For light polarised in the direction in which the crystal conducts best, the ε₂ of the transitions between bands is already over 1 at 0.3 eV, the lowest energy that is looked at, so no onset is given. A clear window, in which it stays under 1 just above the plasmon, is looked for only where the plasmon lies under 5 eV.", "At 633 nm, by axis, ε is −5.5 + 11i at 13° from a, −4.4 + 9.5i along b and 1.3 + 14i at 16° from c. Depending on the polarisation, the reflectance runs from 46 to 56%, a contrast of 10 points.", "The absorption of a small sphere of it in water has no strong, clear peak between 0.5 and 5 eV, but rises to 65 μm² per μm³ by 5 eV. The sphere's plasmon needs ε₁ near −3.5 and a small ε₂.", "From 2.36 eV to 6.13 eV, ε₁ is negative for one polarisation and positive for another, and that is the widest of several such stretches. But to count as hyperbolic it has to be larger in size than ε₂ in both, and no such range is 0.05 eV wide. Within that stretch it comes nearest at 2.57 eV, where ε is −2.6 + 10i at 20° from a and 1.9 + 7.3i along b.", "The remaining notes are on the crystal's structure and ground state.", "Another structure of this formula, one from OQMD in space group P2_1/m too but with its atoms arranged differently, lies 14 meV per atom below the crystal."]}, "run_times": {"this_property": ["r²SCAN+rVV10 single point with independent-particle optics (10 atoms, 252 k-points, 126-point k-mesh for the optics, 178 bands, k·p interpolation between the k-points): 64 s on 16 vCPUs (AMD EPYC)."]}}